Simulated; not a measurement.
{"formula": "CeScSb", "space_group": "I4/mmm", "property": "plasma frequency and Fermi velocity", "method": {"name": "r²SCAN+rVV10", "program": "The DFT code and BoltzTraP2 26.3.1", "known_error": "In our tests on 28 metals, its plasma frequencies missed the measured ones by 13% in the median and were mostly too high, most of all in the magnets Fe and FeSn, at 1.7 and 2.6 times the measured."}, "notes": ["BoltzTraP2 interpolated the bands from 302 irreducible k-points. The sums over the Fermi surface are at 300 K, without spin–orbit coupling. The plasma frequency is Drude's, unscreened. All electrons are taken to have one mean free path λ, which isn't calculated. Correlations that make electrons heavier are left out.", "These are the figures of the magnetic order that is given, and can change much with that order.", "Where Ce's 4f states lie at the Fermi level, their correlation can make the real velocity and plasma frequency far lower.", "The remaining notes are on the crystal's structure and ground state.", "r²SCAN leaves the 4f electron of trivalent Ce at the Fermi level, which can make an insulator a metal. A partly filled 4f shell has several states in r²SCAN, and a calculation can end in one that is up to 0.1 eV per atom above the lowest.", "r²SCAN+rVV10 can give a metal moments that are too large, or that the real one lacks, and can choose the wrong order."], "caution": "The crystal's structure or ground state is in some doubt; see the notes after the results.", "structure": {"cell": {"a": 4.446, "c": 16.945}, "sites": [["Ce", "4e", 0, 0, 0.1787], ["Sc", "4c", 0, 0.5, 0], ["Sb", "4e", 0, 0, 0.3768]], "relaxed_in": "r²SCAN+rVV10", "starting_structure": "a calculated one from the Materials Project"}, "values": {"plasma_frequency_eV": 2.14, "rms_fermi_velocity_1e5_m_per_s": 2.76, "resistivity_times_mean_free_path_1e-16_ohm_m2": 31.8, "lowest_plasma_frequency_eV": 1.5, "highest_plasma_frequency_eV": 2.39, "resistivity_times_mean_free_path_along_best_axis_1e-16_ohm_m2": 25.9, "resistivity_times_mean_free_path_along_worst_axis_1e-16_ohm_m2": 58.1, "spin_polarisation_of_current_percent": 37}, "ground_state": {"method": "r²SCAN+rVV10", "program": "dft", "energy_above_hull_meV_per_atom": 0, "magnetic_order": "ferromagnetic"}, "notes_on_the_results": {"notes": ["The plasma frequency is 2.39 eV in the ab plane and 1.50 along c, with a root mean square of 2.14.", "The resistivity times λ is 25.9 × 10⁻¹⁶ Ω m² in the ab plane and 58.1 along c, with a harmonic mean of 31.8.", "The mean plasma frequency is 1.77 eV for the majority spin and 1.20 eV for the minority spin, which add in squares. In these sums the two spins have 0.51 and 0.13 states per eV and atom, with root-mean-square velocities of 2.55 and 3.48 × 10⁵ m/s. With one relaxation time, the current's spin polarisation is 37%, in favour of the majority spin.", "The remaining notes are on the crystal's structure and ground state.", "An estimate puts this formula's other structure higher. It rests on a stored DFT result in the DFT code's r²SCAN, shifted by a fit to the scale of the DFT code's r²SCAN+rVV10. Only the shift depends on a structure that a learned potential relaxed.", "A further run with spin–orbit coupling ended with markedly other moments than the ground state's, which may or may not be the coupling's doing."]}, "run_times": {"this_property": ["r²SCAN+rVV10 single point with band energies, 5 runs (6 atoms, 512 k-points, spin-polarised): from 44 s (bands at 157 k-points) to 79 s (bands at 320 k-points) on 16 vCPUs (AMD EPYC), summing to 4.6 min.", "BoltzTraP2, band interpolation and Boltzmann transport, 3 runs (6 atoms, 13 bands): from 4 s (60 irreducible k-points) to 6 s (302 irreducible k-points) on 4 vCPUs (AMD EPYC), summing to 15 s.", "Together these used 74 vCPU-minutes."]}}